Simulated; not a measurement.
{"formula": "Li3FeRhO5", "space_group": "P-1", "property": "altermagnetism and spin splitting", "method": {"name": "r²SCAN+U (U = 2.5 eV on Fe)", "program": "dft", "known_error": "Its classing of a given order agreed with a second analysis for all 137 antiferromagnets in our tests, so it is as sure as the calculated order and structure."}, "notes": ["In the calculated order, spins are parallel out to 2.89 Å, and opposed in all of the Fe–Rh pairs at 2.93 Å and in none of the Rh–Rh pairs at 2.96 Å. The real crystal's pattern can be another.", "The remaining notes are on the crystal's structure and ground state.", "r²SCAN+U can choose the wrong magnetic order, or give one to a crystal that really has none."], "caution": "The crystal's structure or ground state is in some doubt; see the notes after the results.", "values": {"is_altermagnet": false, "largest_spin_moment_within_a_sphere_μB": 3.92}, "structure": {"cell": {"a": 5.077, "b": 5.875, "c": 6.599, "alpha": 102.24, "beta": 97.5, "gamma": 106.66}, "sites": [["Li", "1a", 0, 0, 0], ["Li", "1c", 0, 0.5, 0], ["Li", "2i", 0.1987, 0.4033, 0.4002], ["Li", "2i", 0.3813, 0.7968, 0.811], ["Fe", "2i", 0.1946, 0.8931, 0.3904], ["Rh", "2i", 0.3975, 0.2994, 0.8021], ["O", "2i", 0.1008, 0.4329, 0.6971], ["O", "2i", 0.1006, 0.9561, 0.6939], ["O", "2i", 0.3099, 0.8498, 0.1156], ["O", "2i", 0.32, 0.3612, 0.0883], ["O", "2i", 0.4925, 0.2378, 0.5117]], "relaxed_in": "r²SCAN+U (U = 2.5 eV on Fe)", "starting_structure": "a guess, made by putting other elements into another crystal's structure, and relaxing or resizing it with learned potentials"}, "ground_state": {"method": "r²SCAN+U", "program": "dft", "energy_above_hull_meV_per_atom": 13, "magnetic_order": "antiferromagnetic"}, "notes_on_the_results": {"notes": ["It isn't an altermagnet, since a translation takes one spin's atoms to the other's, which makes the two spins' bands the same at every k-point. None of the orders that were searched is one.", "The remaining notes are on the crystal's structure and ground state.", "The crystal has moments on Rh, which has no U, and in our tests on such compounds the gap in r²SCAN+U was typically a third of HSE06's.", "The ground state leaves out spin–orbit coupling, which is strong on Rh, and can change or remove the moments, and with them the order and any gap."]}}